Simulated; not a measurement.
{"formula": "RbPaOSe2", "space_group": "P2_1/m", "property": "refractive index and optical absorption", "method": {"name": "r²SCAN+rVV10 by independent particles, moved to HSE06's gap, without excitons, local fields, phonons or spin–orbit coupling", "program": "dft", "known_error": "In our tests on 54 crystals with direct gaps over 1.2 eV, it missed the refractive index measured below the gap by 3% on average, while Abbe numbers were about a quarter too high, and absorption near the edge was often only half the measured."}, "notes": ["If p, d or f levels of Pa form a band edge, spin–orbit coupling mixes them, which can brighten a weak or forbidden transition, though not one that parity forbids, and can shrink the spread between polarisations. r²SCAN+rVV10 misplaces the f levels of Pa, so the transitions from or to them are unreliable.", "The onsets share the error of HSE06's gap. In our three tests on gaps that end in an empty f level, HSE06 without spin–orbit coupling lay 0 to 1.1 eV above the measured optical gap.", "Coordinates of k are in the reciprocal axes of the conventional cell.", "The remaining notes are on the crystal's structure and ground state.", "Few compounds of Pa have been made, so a missing competing phase is likelier than usual.", "The gap in r²SCAN+rVV10 is typically 20 to 30% too narrow, by our tests.", "With spin–orbit coupling a gap in r²SCAN+rVV10 is usually too narrow, so it needn't be nearer the real one than the gap without."], "values": {"refractive_index_at_long_wavelengths": 2.19, "electronic_permittivity": 4.81, "refractive_index_at_589_nm": 2.34, "refractive_index_at_589_nm_by_polarisation": {"at 18° from a": 2.13, "at 34° from c": 2.32, "along b": 2.55}, "birefringence_at_long_wavelengths": 0.307, "birefringence_at_589_nm": 0.418, "abbe_number": 9.8, "onset_of_direct_absorption_at_1_per_μm_eV": 3.21, "onset_above_band_gap_eV": 0.09, "onset_of_direct_absorption_at_10_per_μm_eV": 3.28, "direct_absorption_at_589_nm_per_μm": 0, "efficiency_of_an_ideal_solar_cell_0.5_μm_thick_by_direct_absorption_percent": 2.9}, "structure": {"cell": {"a": 7.732, "b": 4.278, "c": 9.234, "beta": 106.03}, "sites": [["Rb", "2e", 0.1886, 0.25, 0.3103], ["Pa", "2e", 0.305, 0.25, 0.8202], ["O", "2e", 0.0554, 0.25, 0.7638], ["Se", "2e", 0.663, 0.25, 0.3692], ["Se", "2e", 0.6897, 0.25, 0.9616]], "relaxed_in": "r²SCAN+rVV10", "starting_structure": "a calculated one from the Alexandria database"}, "ground_state": {"method": "r²SCAN+rVV10", "program": "dft", "energy_above_hull_meV_per_atom": 62, "magnetic_order": "none"}, "notes_on_the_results": {"notes": ["Every transition is moved up by 0.84 eV, which makes the least direct gap 3.12 eV, as in HSE06. That is also its band gap, to within 0.02 eV.", "The transition across r²SCAN+rVV10's least direct gap, at a point near k = (0.2, 0.05, 0.12), is forbidden or nearly so: its Kane energy 2|p|²/m is under 0.01 eV. The first transition at that point whose mean Kane energy is 1 eV or more lies 3.03 eV higher.", "Some polarisation reaches 1 per μm at 3.14 eV, and at 3.25 eV all of them do, a spread of 0.11 eV. The first polarisation lies along b and the last at 43° from c, 90° apart.", "Up to 10 eV, the mean ε₂, smoothed by 0.1 eV, has peaks of 6.0 at 3.9 eV, 5.5 at 4.5 eV, 5.6 at 7.2 eV and 4.9 at 8.4 eV.", "Sunlight (AM1.5G) offers 1.3 mA/cm² above the band gap of 3.11 eV, of which a film 500 nm thick on a mirror, with no reflection at its front, absorbs 1.1. With only the radiative loss of a perfect absorber with that gap, a film's efficiency would be 2.9%.", "Spin–orbit coupling, which is left out, narrows the band gap by 0.07 eV, but hardly changes the least direct one."]}, "run_times": {"this_property": ["HSE06 single point with band energies (10 atoms, 36 k-points, bands at 8 k-points): 90 s on 16 vCPUs (AMD EPYC).", "r²SCAN+rVV10 single point with independent-particle optics (10 atoms, 60 k-points, 30-point k-mesh for the optics, 136 bands, k·p interpolation between the k-points): 58 s on 4 vCPUs (Intel Xeon).", "r²SCAN+rVV10 single point with independent-particle optics (10 atoms, 60 k-points, 1 k-point for the optics, 44 empty bands): 39 s on 4 vCPUs (Intel Xeon).", "Together these used 30 vCPU-minutes."]}}